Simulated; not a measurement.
{"formula": "Sr6Sc2Al4O15", "space_group": "C2", "property": "spontaneous polarisation and its reversal", "method": {"name": "r²SCAN, by the Berry phase along a path from a relaxed non-polar structure, at 0 K", "program": "The DFT code, with our own scripts for that structure, the path, the branch and the barrier", "known_error": "In our tests on 22 ferroelectric phases, the polarisation at 0 K was typically 28% from the one measured at finite temperature and usually too high, by half or more in all five with barriers under 5 meV per atom. At worst it was 6.6 times the measured one in SrBi₂Ta₂O₉ and 3.5 times in Sn₂P₂S₆, or 1.9 and 2.3 times other published values, which we took up only after seeing those misses. No measurement tests the barrier or the field."}, "notes": ["The polarisation is the change from the reference, a non-polar structure halfway to the reversed crystal, on the one branch that the Berry phase follows over 7 points of a path from there to the crystal, which are interpolated and not relaxed. It is the charge that this route carries, and one that moves other atoms, or turns whole molecules, can give another size or the opposite sign.", "The reference was relaxed with its symmetry held, and is given with its own axes, origin and order of sites.", "The shifts of the crystal's sites run from the reference to the crystal, and are measured from the mean of the O atoms.", "The reference is the top of the path. Another route could be easier.", "The ideal field comes from the path's steepest slope of the energy against the polarisation, with the whole crystal turning over at once. Real crystals switch at far lower fields, by moving the walls between domains, if they don't break down first.", "References were sought only in the crystal's primitive cell. An antipolar order that needs a larger cell wasn't tried, and could lie far lower, even below the crystal.", "The remaining notes are on the crystal's structure and ground state.", "The gap in r²SCAN is typically 20 to 30% too narrow, by our tests."], "structure": {"cell": {"a": 17.215, "b": 5.626, "c": 7.559, "beta": 91.33}, "sites": [["Sr", "2a", 0, 0, 0], ["Sr", "2b", 0, 0.9401, 0.5], ["Sr", "4c", 0.1621, 0.5464, 0.9722], ["Sr", "4c", 0.1736, 0.5268, 0.4983], ["Sc", "4c", 0.1583, 0.0263, 0.2489], ["Al", "4c", 0.0153, 0.5007, 0.2283], ["Al", "4c", 0.1923, 0.0352, 0.7552], ["O", "2a", 0, 0.4846, 0], ["O", "4c", 0.0549, 0.2225, 0.2779], ["O", "4c", 0.0707, 0.6064, 0.6894], ["O", "4c", 0.0874, 0.7222, 0.2537], ["O", "4c", 0.1401, 0.03, 0.9535], ["O", "4c", 0.1616, 0.0296, 0.5303], ["O", "4c", 0.2383, 0.3012, 0.2278], ["O", "4c", 0.2472, 0.3006, 0.7664]], "relaxed_in": "r²SCAN", "starting_structure": "a guess, made by putting other elements into another crystal's structure, and relaxing or resizing it with learned potentials"}, "values": {"spontaneous_polarisation_μC_per_cm2": 5.9, "switching_barrier_upper_bound_meV_per_atom": 13.8, "polar_well_depth_upper_bound_meV_per_atom": 13.8, "ideal_switching_field_upper_bound_MV_per_cm": 42.8, "its_components_along_the_axes_μC_per_cm2": {"b": -5.9}, "quanta_between_branches_μC_per_cm2": {"b": 24.6}, "shifts_along_the_polarisation_Å": {"Sr1": 0.15, "Sr2": 0.49, "Sr3": -0.11, "Sr4": 0.0, "Sc": 0.01, "Al1": 0.15, "Al2": -0.04, "O1": 0.24, "O2": 0.3, "O3": -0.45, "O4": 0.32, "O5": -0.02, "O6": -0.01, "O7": -0.12, "O8": -0.14}, "reference_band_gap_eV": 4.42, "reference_energy_above_the_crystal_meV_per_atom": 13.8, "reference_structure": {"space_group": "C2/m", "cell": {"a": 17.282, "b": 5.649, "c": 7.566, "beta": 91.95}, "sites": [["Sr", "2a", 0, 0, 0], ["Sr", "2c", 0, 0, 0.5], ["Sr", "4i", 0.3274, 0, 0.5116], ["Sr", "4i", 0.3384, 0, 0.0318], ["Sc", "4i", 0.1591, 0, 0.2478], ["Al", "4i", 0.1923, 0, 0.7552], ["Al", "4i", 0.4859, 0, 0.7711], ["O", "2b", 0, 0.5, 0], ["O", "4i", 0.1382, 0, 0.9486], ["O", "4i", 0.1605, 0, 0.5311], ["O", "4i", 0.4231, 0, 0.3104], ["O", "8j", 0.0708, 0.2485, 0.2682], ["O", "8j", 0.2447, 0.2523, 0.2282]]}}, "ground_state": {"method": "r²SCAN", "program": "dft", "energy_above_hull_meV_per_atom": 0, "magnetic_order": "none"}, "notes_on_the_results": {"notes": ["The path has a gap at every point that was calculated."]}, "run_times": {"this_property": ["r²SCAN relaxation (27 atoms, 24 k-points, 7 steps): 12 s on 16 vCPUs (AMD EPYC).", "r²SCAN single point (27 atoms, 120 k-points): 13 s on 16 vCPUs (AMD EPYC).", "r²SCAN single point with band energies, 2 runs (27 atoms, 24 k-points): 7 s (bands at 20 k-points) and 16 s (bands at 63 k-points) on 16 vCPUs (AMD EPYC).", "r²SCAN single point with band energies (27 atoms, 24 k-points, bands at 10 k-points): 17 s on 4 vCPUs (AMD EPYC).", "r²SCAN single point with Berry-phase polarisation, 7 runs (27 atoms, 100 k-points): 11 to 19 s each on 16 vCPUs (AMD EPYC), summing to 1.9 min.", "Together these used 44 vCPU-minutes."]}}